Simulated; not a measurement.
{"formula": "CsBiF6", "space_group": "R-3", "property": "point defect", "of": {"defect": "Bi vacancy"}, "method": {"name": "r²SCAN supercell at one k-point, searched from several starting structures in PBEsol, corrected for its size, and set against HSE06's band edges", "program": "VASP 6.6.1, with our DFT code for the band edges and the permittivity, and pydefect 0.10.1 for the correction"}, "notes": ["Charges from +3 to −5 were calculated, in a supercell of 48 atoms whose images lie 9.6 Å apart. There, at one mean-value k-point, away from Γ, VASP relaxed 28 defect structures with PBEsol, and then, with r²SCAN, the best at each charge that the defect held. A relaxation stops, often at its first step in the second functional, once it is predicted to gain under 4 meV more in the first or 8 meV in the second, and that gain is counted. One that runs out of steps may have up to 50 meV left. The size correction (after Kumagai and Oba) uses a static permittivity of 5.0 to 5.3 by axis.", "The remaining notes are on the crystal's structure and ground state.", "The gap of a halide in r²SCAN is typically 25 to 35% too narrow, by our tests."], "caution": "Some of these results are doubtful; see the notes after them.", "structure": {"cell": {"a": 7.975, "c": 8.173}, "sites": [["Cs", "3a", 0, 0, 0], ["Bi", "3b", 0, 0, 0.5], ["F", "18f", 0.0503, 0.2229, 0.6456]], "relaxed_in": "r²SCAN", "starting_structure": "a measured one from the Crystallography Open Database"}, "values": {"stable_charges": null, "transition_levels": null, "formation_energy_with_fermi_level_at_valence_band_top_eV": null, "formation_energy_with_fermi_level_in_mid_gap_eV": null}, "ground_state": {"method": "r²SCAN", "program": "our DFT code", "energy_above_hull_meV_per_atom": 0, "magnetic_order": "none"}, "notes_on_the_results": {"notes": ["The band edges are HSE06's, by our DFT code, 5.4 eV apart. Aligned by the mean electrostatic potential, HSE06's valence-band top lies 1.10 eV below r²SCAN's, and its conduction-band bottom 0.41 eV above r²SCAN's, whose gap is 3.89 eV with the supercell's settings. These values leave out spin–orbit coupling, which widens the ground state's gap by 0.02 eV. Unless it is said below, a deep level stays put while those edges move, so its depth changes by that edge's shift.", "The defect's levels aren't settled, since at a charge of +2, +1, −1 and −2 a run didn't finish or didn't settle, and at a charge of −3, −4 and −5 the whole cell rearranged. Started from the same rearrangement, the perfect supercell gains nothing that matters in PBEsol, so the rearrangement is the defect's own, and reaches too far for this cell.", "The study goes on without counting those runs of the defect, so none of the numbers below is settled. That leaves no calculated state at a charge of +2, +1, −3, −4 and −5, though one there may be stable. It may lie far lower, so any formation energy below may be far too high, and any charge beyond those that were calculated is a guess. As the Fermi level rises through the gap, the defect's charge goes from 0 to −1, then −2. (0/−1) lies 2.71 eV above the valence-band top and 2.69 eV below the conduction-band bottom. (−1/−2) lies 3.81 eV above the valence-band top and 1.59 eV below the conduction-band bottom.", "At a charge of −2, with one unpaired electron and 96% of the atoms' spin on three F, one F atom nearby moves 1.8 Å, into the empty site, and then has 2 F at 1.72 Å, while one other F atom moves 1.5 Å away from the site. At a charge of −1, one F atom nearby moves 2.0 Å, into the empty site, and then has 4 F at 1.73 to 1.79 Å, while one other F atom moves 1.5 Å away from the site. At a charge of 0, with one unpaired electron and 93% of the atoms' spin on two F, one F atom nearby moves 2.2 Å away from the site, and then has 1 F at 1.92 Å and 1 Bi at 2.24 Å, while one other F atom moves 2.0 Å towards the site.", "Formation energy, not settled: 8.13 eV with the Fermi level in mid-gap (8.13 eV at the valence-band top and 3.85 eV at the conduction-band bottom), under the conditions of growth that favour the defect most, with a chemical potential, counted from the element at 0 K, of −7.73 eV for Bi, in equilibrium with F₂ gas at 1000 K and 1 bar and solid Cs₃BiF₈ from Alexandria. Under the conditions that favour it least, it costs 1.14 eV more.", "At a charge of −1 the defect can capture a hole from the valence-band top, which frees 2.71 eV. Its luminescence isn't settled, since its levels aren't, so these numbers are only for information. The atoms then move, by 8.6 amu^½ Å in mass-weighted distance, and give 0.90 eV to phonons, so the emission peaks at 1.81 eV. Of that relaxation, 0.29 eV is the correction for the cell's size, mostly for the ions' polarisation beyond it. The motion and its forces are only those within the cell. By the forces that set off that motion, the phonons' mean energy is 15 meV, and so the Huang–Rhys factor is 59. That makes the band 0.28 eV wide at half its height in the cold, and 0.52 eV at 300 K. The two states' parabolas cross 0.91 eV up, which is the classical barrier to capture without light. Any error in HSE06's gap passes into these energies.", "At a charge of +3, +2, −1, −2, −3, −4 and −5 at least one starting structure didn't settle, or rearranged the whole cell, and is left out. At a charge of −3 or above, the vacancy's holes can bond the anions around it in many ways. So further starting structures brought those anions together, or moved one towards the empty site. The most promising new structures, if any, were also relaxed in r²SCAN, and count where it finds them clearly lower. A still lower one isn't ruled out.", "These further numbers aren't settled. States at a charge of −3 and −5 aren't counted, since the whole cell rearranged. If they are counted, then by r²SCAN's own states, at 0, −1, −2, −3 and −5, (−2/−5) lies 1.49 eV below the conduction-band bottom, and the uncounted state at a charge of −3 misses being stable by 0.74 eV.", "At a charge of −1 it has in effect become F on Bi's site beside a vacancy of F. No barrier to that change was calculated, so a plain vacancy may persist, with other levels. Only the nearest neighbours are listed, so longer bonds may be left out."], "on_the_method": {"known_error": "This sort of defect wasn't checked systematically, but donors' levels deeper than 0.1 eV were 0.4 eV from measured ones on average, and anion vacancies' 0.6 eV; formation energies were 0.5 eV off for Schottky and Frenkel pairs, nearly all in halides, and a like calculation of neutral oxygen vacancies was 0.8 eV off."}}, "run_times": {"this_property": ["Our DFT code, r²SCAN single point (8 atoms, 81 k-points): 3 s on 4 vCPUs (AMD EPYC 9R45).", "Our DFT code, HSE06 single point with band energies (8 atoms, 54 k-points, bands at 1 k-point): 17 s on 16 vCPUs (Intel Xeon).", "Our DFT code, r²SCAN single point with band energies (8 atoms, 128 k-points, bands at 4 k-points): 7 s on 4 vCPUs (Intel Xeon).", "Our DFT code, r²SCAN DFPT Γ-point phonons, permittivity and Born charges with their ground state (8 atoms, 81 k-points, further k-points of its own for the field's response): 14 s on 16 vCPUs (AMD EPYC).", "pydefect, finite-size charge corrections, 19 runs: 1 to 4 s each on 4 vCPUs, summing to 44 s.", "Its runs, timed or not, include those on the perfect crystal, and any on an element, but not those behind its hull of competing phases."]}}